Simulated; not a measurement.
{"formula": "ZnP4", "space_group": "P4_12_12", "property": "Seebeck coefficient against doping and temperature", "of": {"carriers": "holes"}, "method": {"name": "Boltzmann equation at a constant relaxation time, on HSE06's bands with spin–orbit coupling, as our own script fitted them to its levels and r²SCAN's", "program": "The DFT code and BoltzTraP2 26.3.1", "known_error": "In our only tests with gaps over 1 eV in r²SCAN, on three oxides and TiCoSb, whose gaps reach 2.2 eV, it fell short of all 14 measured coefficients, typically by a third. Our checks add no k-points between the lines that a note describes, so a value can occasionally be off by several times what they show, above all where many bands cross near an edge, as in a supercell."}, "notes": ["Each mass is that of one parabolic band with as many holes and the same conductivity or Seebeck coefficient.", "The values without an axis are for grains of all orientations side by side.", "While one sign of carrier conducts, the coefficient depends on how the relaxation time changes with energy, and not on its length. The second set of values has scattering in proportion to the density of states, which in doped crystals missed measurements by more, nearly always falling short, and sometimes had the wrong sign.", "Doping only moves the Fermi level in the static crystal's bands, which is crude at 10²¹ per cm³. Phonon drag and polarons are left out, and whether the crystal can be so doped or so heated isn't calculated.", "The remaining notes are on the crystal's structure and ground state.", "The gap in r²SCAN is typically 20 to 30% too narrow, by our tests."], "caution": "Some of these results are doubtful; see the notes after them.", "structure": {"cell": {"a": 5.021, "c": 14.531}, "sites": [["Zn", "4a", 0.1969, 0.1969, 0], ["P", "8b", 0.0122, 0.8988, 0.1251], ["P", "8b", 0.0748, 0.6813, 0.799]], "relaxed_in": "r²SCAN", "starting_structure": "a calculated one from the Materials Project"}, "values": {"net_doping_per_cm3": [1e+18, 1e+19, 1e+20, 1e+21], "seebeck_coefficient_microvolt_per_K": {"300 K": [711, 513, 315, 121], "600 K": [767, 568, 369, 169], "900 K": [790, 594, 396, 194]}, "seebeck_coefficient_with_scattering_by_density_of_states_microvolt_per_K": {"300 K": [684, 486, 293, 127], "600 K": [763, 564, 367, 170], "900 K": [787, 593, 395, 194]}, "seebeck_coefficient_by_axis_microvolt_per_K": {"a": {"300 K": [711, 512, 315, 124], "600 K": [773, 574, 376, 177], "900 K": [799, 604, 406, 206]}, "c": {"300 K": [712, 513, 315, 116], "600 K": [758, 560, 361, 157], "900 K": [776, 579, 380, 176]}}, "conductivity_over_relaxation_time_1e18_per_ohm_m_s": {"300 K": [0.019, 0.19, 1.9, 20], "600 K": [0.02, 0.2, 2.0, 20], "900 K": [0.02, 0.2, 2.0, 20]}, "conductivity_over_relaxation_time_by_axis_1e18_per_ohm_m_s": {"a": {"300 K": [0.016, 0.16, 1.6, 17], "600 K": [0.017, 0.17, 1.7, 18], "900 K": [0.018, 0.18, 1.8, 18]}, "c": {"300 K": [0.025, 0.25, 2.5, 27], "600 K": [0.026, 0.26, 2.6, 26], "900 K": [0.024, 0.24, 2.4, 23]}}, "undoped_seebeck_coefficient_microvolt_per_K": {"900 K": 56}, "undoped_seebeck_coefficient_with_scattering_by_density_of_states_microvolt_per_K": {"900 K": -239}, "undoped_seebeck_coefficient_by_axis_microvolt_per_K": {"a": {"900 K": -136}, "c": {"900 K": 562}}, "undoped_conductivity_over_relaxation_time_1e18_per_ohm_m_s": {"900 K": 0.0014}, "undoped_conductivity_over_relaxation_time_by_axis_1e18_per_ohm_m_s": {"a": {"900 K": 0.0015}, "c": {"900 K": 0.0012}}, "undoped_carriers_of_each_sign_per_cm3": {"900 K": 3.7e+16}, "fermi_level_below_the_valence_band_top_eV": {"300 K": [-0.14, -0.08, -0.02, 0.07], "600 K": [-0.34, -0.22, -0.1, 0.05], "900 K": [-0.55, -0.37, -0.19, 0.02]}, "conductivity_mass_in_electron_masses": {"300 K": [1.5, 1.5, 1.5, 1.4], "600 K": [1.4, 1.4, 1.4, 1.4], "900 K": [1.4, 1.4, 1.4, 1.4]}, "seebeck_mass_in_electron_masses": {"300 K": [5.4, 5.4, 5.3, 4.5], "600 K": [4.1, 4.1, 4.1, 3.6], "900 K": [3.4, 3.4, 3.4, 3.0]}, "highest_power_factor_over_relaxation_time_1e10_W_per_m_K2_s": {"300 K": 32, "600 K": 59, "900 K": 75}, "doping_at_that_power_factor_per_cm3": {"300 K": 6e+20, "600 K": 1e+21, "900 K": 1e+21}, "seebeck_coefficient_at_that_power_factor_microvolt_per_K": {"300 K": 162, "600 K": 172, "900 K": 194}, "gap_of_these_bands_eV": 1.55}, "ground_state": {"method": "r²SCAN", "program": "dft", "energy_above_hull_meV_per_atom": null, "magnetic_order": "none"}, "notes_on_the_results": {"notes": ["The bands are r²SCAN's, corrected by a fit to HSE06's own levels at 48 k-points. Near the edges the fit misses a point that is left out of it by about 9 meV, on average.", "The bands have a gap of 1.55 eV, against a gap of 1.14 eV in r²SCAN with spin–orbit coupling.", "The sums count the calculated bands' states within 1.2 eV of the band edges, with BoltzTraP2's limit on the Fermi function's argument (fd._FD_XMAX) set to 60. For the second set, our script finds the mean squared velocity at each energy in bins of 0.005 meV, on up to eight randomly shifted k-meshes.", "BoltzTraP2 interpolated the bands from 942 k-points that symmetry leaves distinct, and misses further points near the edges by about 1 meV. The crystal's lattice planes lie up to 14.5 Å apart, so each k-point near a band edge was put on a line of 16 across the zone, at right angles to those planes. As a check, the sums were repeated with lines of half as many, and with a Fourier series that is smoother from one line to the next, each time with other random shifts. That changes the given tables of Seebeck coefficients and conductivities by 3% or less, with a coefficient's size taken as at least 86 μV/K and at most 500.", "The undoped values hang on the gap, and the coefficient above all on the assumption that electrons and holes have the same relaxation time. At 900 K the two sets disagree even in its sign, so the bands alone don't settle it. At 900 K they hold only for a perfect crystal, since a real one's defects can outnumber so few carriers. At 300 and 600 K so few carriers cross the gap that they aren't given.", "The highest power factor is sought among the dopings of 10¹⁷ to 10²¹ per cm³ that give the coefficient the carriers' own sign, and leave the Fermi level within 0.5 eV of the gap. At 900 K it is still rising at one of those limits."]}, "run_times": {"this_property": ["r²SCAN+SOC single point with band energies, 16 runs (20 atoms, 32 k-points): from 20 s (bands at 4 k-points) to 2.9 min (bands at 99 k-points) on 16 vCPUs, summing to 25 min.", "Gaussian-process model of a hybrid's correction to the bands, 4 runs: 2 to 4 s each on 4 vCPUs (Intel Xeon), summing to 12 s.", "HSE06+SOC single point with band energies, 3 runs (20 atoms, 16 k-points, light settings): from 3.6 min (bands at 12 k-points) to 5.1 min (bands at 18 k-points) on 32 vCPUs (AMD EPYC), summing to 12 min.", "BoltzTraP2, band interpolation and Boltzmann transport, 3 runs (20 atoms, 36 bands): from 44 s to 56 s (both of those: 942 irreducible k-points) on 4 vCPUs (AMD EPYC), summing to 2.5 min.", "Together these used 13 vCPU-hours."]}}